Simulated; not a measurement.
{"formula": "Ti5O2", "space_group": "C2/c", "property": "surface energy and work function", "of": {"face": "(1 0 0)", "termination": "Ti, with O at 0.60 Å, Ti at 1.21 Å, Ti at 2.50 Å and Ti at 3.78 Å beneath it as cut"}, "method": {"name": "r²SCAN on a slab", "program": "dft", "known_error": "In our r²SCAN tests, work functions were 0.2 eV too low on average and up to 0.7 (37 faces of 16 crystals), and five elements' mean surface energies within 21% of measurement; compounds' are untested."}, "notes": ["The surface stress is rough: in our test on one face of a metal, it went from 0.8 to 1.9 N/m with the mesh and the thickness.", "The cut breaks 48.4 Ti–Ti (2.91 to 2.98 Å) and 13.8 Ti–O (2.09 Å) bonds per nm², for the two new faces together.", "The slab is bare and stoichiometric. A learned potential (PET-OMat) chose its cut and starting positions, from which r²SCAN relaxed it. A reconstruction may have been missed, and no other thickness was tried."], "structure": {"cell": {"a": 12.993, "b": 5.17, "c": 5.594, "beta": 105.4}, "sites": [["Ti", "4e", 0, 0.0964, 0.25], ["Ti", "8f", 0.1028, 0.4192, 0.9524], ["Ti", "8f", 0.1991, 0.0828, 0.6528], ["O", "8f", 0.151, 0.2477, 0.3003]], "relaxed_in": "r²SCAN", "starting_structure": "a calculated one from the Open Quantum Materials Database", "slab": {"atoms": 28, "thickness_A": 12.5, "surface_cell": {"a": 5.17, "b": 5.59, "gamma": 90.0}}}, "values": {"surface_energy_J_per_m2": 2.08, "work_function_eV": 3.15, "tensile_surface_stress_averaged_over_directions_N_per_m": 1.2, "outer_atoms_move_out_from_slab_middle_A": {"Ti": -0.23}}, "ground_state": {"method": "r²SCAN", "program": "dft", "energy_above_hull_meV_per_atom": 15, "magnetic_order": "none"}, "run_times": {"this_property": ["The learned potential PET-OMat, first guess at the structure, which DFT may not use (14 atoms): 11 s on 4 vCPUs (AMD EPYC).", "The learned potential PET-OMat, screening and relaxations of candidate slabs, 3 runs (at most 112 atoms): from 42 s (1 face) to 4.0 min (20 faces) on 16 vCPUs, summing to 5.8 min.", "r²SCAN relaxation in a fixed cell (28 atoms, 49 k-points, cell with vacuum, 5 steps): 33 s on 16 vCPUs (AMD EPYC).", "r²SCAN single point, 2 runs: 77 s (28 atoms, 110 k-points, cell with vacuum) and 89 s (14 atoms, 1,210 k-points) on 4 vCPUs.", "r²SCAN relaxation in a fixed cell, 2 runs (98 atoms, cell with vacuum): 2.8 min (14 k-points, 6 steps) and 4.4 min (18 k-points, 7 steps) on 16 vCPUs (AMD EPYC).", "r²SCAN single point, 4 runs: from 62 s (14 atoms, 1,485 k-points) to 3.5 min (98 atoms, 32 k-points, cell with vacuum) on 16 vCPUs (AMD EPYC), summing to 8.1 min.", "Together these used 6.0 vCPU-hours.", "These runs were for 3 cuts of its faces together."]}}